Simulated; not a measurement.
{"what": "The passage of one Bi atom through monolayer 1H-TaS₂ with one S vacancy in the upper face.", "series": ["Metals through monolayer 1H-TaS₂ with one S vacancy in the upper face (the metal changes)", "Bi through openings in monolayer 1H-TaS₂ (the opening changes)", "Bi through sheets with one chalcogen vacancy in the upper face (the sheet changes)"], "method": "Plane-wave PAW DFT in our DFT code, with a smooth cutoff about 330 eV, Gaussian smearing of 0.1 eV, a dipole correction and a search for lower electronic states at each minimum and top. Structures, and every value that names no other method, are from rev-vdW-DF2 on a shifted 2×2 k-mesh, at its own lattice constant. The values of r²SCAN+rVV10, RPBE are single points at those structures, and not their own minima or saddles. RPBE has no dispersion. In our tests r²SCAN+rVV10 made cells of this sheet magnetic with no guest, which is probably false and makes that method's values noisy. Each value under energies includes the change that rev-vdW-DF2 gave on a shifted 4×4 k-mesh. The periodic cell is neutral, with one guest, and the sheet free-standing, with no substrate, metal film or field. Energies are static, with no zero-point or thermal terms, and with collinear spin and no spin–orbit coupling.", "search": "The learned potential PET-MAD-S 1.6 proposed the structures: it dropped the atom on up to ten spots of each face (or of one, where they're alike) and put it at 16 random places in the sheet, all within 2.5 Å of the defect's middle, and relaxed 14 ways through, of which 3 had their minima relaxed in DFT. The minima and tops given here were then relaxed in rev-vdW-DF2, with every atom free and the cell fixed, the tops by a climbing elastic band. The atom was also dropped into the widest channel in rev-vdW-DF2 itself. The path is the lowest over all those hops, which may be joined through copies by symmetry. Hops that looked far lower than the highest weren't climbed. No path was tried on which the atom stays behind in place of one of the sheet's, so a lower route may exist.", "lab_check": "The barriers are unchecked, as we found no measured one for a metal's passage through a known opening. Against related measurements, mostly on supported sheets or bulk crystals, r²SCAN+rVV10 missed two of our marks. Taking a top under the free atom's energy plus 0.3 eV as passable, it gave 4 of 5 reported outcomes (3 of them inferred with DFT's help), but not the only one that was blocked, Au at bilayer silica. For K on graphene it gave a binding 46% (0.46 eV) stronger, and a height just over 7% lower, than those on graphite, against marks of 25% and 7%. It met our marks on 6 bond lengths in graphene's holes (1.2% off on average; 4 are EXAFS fits of N-doped carbon powders) and on adatoms' sites and magnetism (5 of 6 right, but not Co's site).", "known_errors": "The search can miss a lower path or minimum. A second one, with other random starts and twice the effort, moved 5 of 58 random cases' barriers by over 0.1 eV: one down by 0.4 eV (53%), and four up by 8 to 14%. Another learned potential led DFT to a barrier over 0.1 eV lower in 2 of 27 (by 4 to 5%), and to such a deeper minimum in 1 of 28 (by 7% of its binding). Cells about twice as large moved 10 barriers by 0.05 eV on average (1.5% of their mean, but 45% of the smallest), and their binding energies by up to 7%, though the cases that depend most on the k-mesh weren't among them. In 4 cases VASP, on the same structures, differed by up to 0.02 eV in the barrier (at most 8%) and up to 0.13 eV in the binding energy (29% of that one).", "definitions": "A minimum counts if the guest has pulled none of the sheet's atoms from its place and lies within 3.3 Å of the defect's axis, or else only where no other was found. A landing is the lowest such one that an atom dropped from that side relaxed into, which can lie within the sheet, or at which the proposed paths stopped at over 2.1 Å from the middle on that side, if the way from there has the same top. A barrier is the path's top over that landing, so it leaves out the energy to get away again afterwards. The binding energy is the free atom's and the empty sheet's, less that of the deepest minimum that counts, which needn't lie on the path. A height is over the sheet's middle plane, as that lies about the atom. The solid metal is rhombohedral Bi.", "empty_sheet": {"cell": "Ta16S31", "unstrained_lattice_constant_A": 3.325, "faces_are_alike": false, "widest_straight_channel_radius_to_the_nuclei_A": 1.9, "cell_moment_muB": {"rev-vdW-DF2": 0.0, "r²SCAN+rVV10": 0.07, "RPBE": 0.0}, "work_function_of_the_upper_face_eV": 5.92, "about": "This is the lowest form that was found from starts near the plain cut. One whose atoms have hopped to other sites could be lower.", "largest_move_as_the_opening_relaxed_A": 0.66}, "free_atom_moment_muB": {"rev-vdW-DF2": 3.0, "r²SCAN+rVV10": 3.0, "RPBE": 3.0}, "energies": {"barrier_from_above_eV": {"rev-vdW-DF2": 4.93, "r²SCAN+rVV10": 4.91, "RPBE": 4.96}, "barrier_from_below_eV": {"rev-vdW-DF2": 3.76, "r²SCAN+rVV10": 3.82, "RPBE": 3.81}, "binding_energy_eV": {"rev-vdW-DF2": 2.86, "r²SCAN+rVV10": 2.34, "RPBE": 1.97}, "top_over_the_free_atom_eV": {"rev-vdW-DF2": 2.08, "r²SCAN+rVV10": 2.57, "RPBE": 2.99}, "deepest_minimum_over_the_solid_metal_eV": {"rev-vdW-DF2": -0.07}, "top_over_the_solid_metal_eV": {"rev-vdW-DF2": 4.86}, "deepest_minimum_over_an_adatom_on_the_perfect_sheet_eV": {"rev-vdW-DF2": -0.48, "r²SCAN+rVV10": -0.72, "RPBE": -0.53}, "top_over_an_adatom_on_the_perfect_sheet_eV": {"rev-vdW-DF2": 4.45, "r²SCAN+rVV10": 4.19, "RPBE": 4.43}}, "agreement": {"barrier_from_above": "The 3 functionals span 0.05 eV (1% of rev-vdW-DF2's value), and agree on the sign.", "binding_energy": "The 3 functionals span 0.89 eV (31% of rev-vdW-DF2's value), and agree on the sign.", "top_over_the_free_atom": "The 3 functionals span 0.91 eV (44% of rev-vdW-DF2's value), and agree on the sign."}, "rates": {"about": "log₁₀ of the passages a second of an atom at the upper landing, by Arrhenius's law with an assumed, and not calculated, attempt frequency of 10¹³ per second. It leaves out getting away on the far side, and the atom's leaving by easier ways.", "at_100_C": {"rev-vdW-DF2": -53.6, "r²SCAN+rVV10": -53.3, "RPBE": -54.0, "spread_in_decades": 0.7}, "at_400_C": {"rev-vdW-DF2": -23.9, "r²SCAN+rVV10": -23.8, "RPBE": -24.1, "spread_in_decades": 0.4}}, "landing_from_above": {"height_A": 2.38, "nearest_neighbours_A": {"Ta": [3.05, 3.06, 3.07]}, "guest_hirshfeld_moment_muB": 0.0, "guest_bader_charge_e": 0.3, "largest_move_of_a_sheet_atom_A": 0.76, "cell_moment_muB": {"rev-vdW-DF2": 0.0, "r²SCAN+rVV10": 0.77, "RPBE": 0.0}, "work_function_of_the_upper_face_eV": 5.73}, "landing_from_below": {"height_A": -3.19, "nearest_neighbours_A": {"S": [2.62, 2.62], "Ta": [3.06]}, "guest_hirshfeld_moment_muB": 0.0, "guest_bader_charge_e": 0.69, "largest_move_of_a_sheet_atom_A": 0.2, "cell_moment_muB": {"rev-vdW-DF2": 0.0, "r²SCAN+rVV10": 0.21, "RPBE": 0.0}, "work_function_of_the_upper_face_eV": 5.89}, "top_of_the_path": {"height_A": -0.87, "nearest_neighbours_A": {"S": [2.49], "Ta": [2.73, 2.74, 2.74]}, "guest_hirshfeld_moment_muB": 0.0, "guest_bader_charge_e": 0.02, "sheet_bonds_opened": ["S–Ta from 2.38 to 4.70 Å", "S–Ta from 2.38 to 4.70 Å"], "sheet_bonds_made": ["S–Ta from 3.88 to 2.89 Å"], "largest_move_of_a_sheet_atom_A": 2.48, "cell_moment_muB": {"rev-vdW-DF2": 0.0, "r²SCAN+rVV10": 0.78, "RPBE": 0.0}, "work_function_of_the_upper_face_eV": 5.82, "energy_of_bending_the_sheet_alone_eV": 5.9}, "path": {"about": "From above to below, in rev-vdW-DF2, without the finer mesh. Energies count from the landing from above, and the images' include the smearing's entropy.", "steps": [{"minimum_eV": 0.0, "height_A": 2.38, "nearest_neighbours_A": {"Ta": [3.05, 3.06, 3.07]}}, {"hop": "climbed", "top_eV": 4.98, "images_height_A": [2.38, 1.49, 0.64, -0.87, -1.95, -2.5, -2.9, -3.33, -3.19], "images_eV": [0.03, 2.31, 4.87, 4.98, 4.15, 3.31, 2.87, 1.8, 1.23], "images_cell_moment_muB": [0, 0, 0, 0, 0, 0, 0, 0, 0]}, {"minimum_eV": 1.19, "height_A": -3.19, "nearest_neighbours_A": {"S": [2.62, 2.62], "Ta": [3.06]}}], "crosses_this_far_from_the_axis_A": 0.1, "higher_paths_tops_eV": [5.59]}, "structures": {"about": "Cartesian positions in Å, from rev-vdW-DF2, of the guest and of 24 of the sheet's atoms about its way.", "cell": [[13.302, 0.0, 0.0], [-6.651, 11.52, 0.0], [0.0, 0.0, 17.0]], "empty": ["Ta -1.92 1.11 -0.05", "S 0.00 0.00 -0.91", "Ta -3.37 3.79 0.00", "S -1.64 2.89 1.57", "S -1.68 2.93 -1.62", "Ta 0.00 -2.22 -0.06", "S 1.67 -2.86 1.57", "S 1.70 -2.92 -1.63", "Ta 1.93 1.11 -0.06", "S 3.31 -0.02 1.57", "S 3.38 -0.01 -1.63", "Ta 0.00 3.83 -0.02", "S 1.64 2.88 1.57", "S 1.68 2.93 -1.63", "Ta 3.33 -1.92 -0.02", "Ta 4.97 1.02 0.00", "Ta 3.36 3.80 0.00", "Ta -4.97 1.02 0.00", "S -3.32 -0.02 1.57", "S -3.37 -0.01 -1.62", "Ta -1.61 -4.81 0.00", "Ta -3.32 -1.92 -0.02", "S -1.67 -2.86 1.57", "S -1.70 -2.92 -1.63"], "landing_from_above": ["Bi 0.00 0.00 2.28", "Ta -1.63 0.94 -0.13", "S 0.00 -0.01 -1.67", "Ta -3.31 3.80 0.03", "S -1.62 2.82 1.54", "S -1.69 2.88 -1.61", "Ta 0.00 -1.91 -0.13", "S 1.64 -2.81 1.56", "S 1.67 -2.90 -1.62", "Ta 1.63 0.94 -0.13", "S 3.25 -0.02 1.56", "S 3.34 0.01 -1.61", "Ta 0.00 3.79 -0.03", "S 1.62 2.82 1.54", "S 1.69 2.88 -1.61", "Ta 3.28 -1.90 -0.02", "Ta 4.94 0.94 0.03", "Ta 3.31 3.80 0.03", "Ta -4.94 0.94 0.03", "S -3.25 -0.02 1.56", "S -3.34 0.01 -1.61", "Ta -1.63 -4.73 0.03", "Ta -3.28 -1.89 -0.03", "S -1.64 -2.81 1.56", "S -1.67 -2.90 -1.62"], "landing_from_below": ["Bi -1.76 1.02 -3.27", "Ta -1.90 1.09 -0.21", "S 0.10 -0.06 -0.80", "Ta -3.37 3.83 -0.04", "S -1.65 2.83 1.46", "S -1.70 3.11 -1.69", "Ta -0.01 -2.24 0.04", "S 1.69 -2.89 1.63", "S 1.69 -2.90 -1.57", "Ta 1.93 1.13 0.04", "S 3.35 -0.02 1.63", "S 3.36 -0.01 -1.57", "Ta 0.01 3.85 -0.05", "S 1.63 2.91 1.61", "S 1.70 2.90 -1.61", "Ta 3.32 -1.91 0.02", "Ta 4.97 1.03 0.02", "Ta 3.36 3.82 0.01", "Ta -5.00 1.00 -0.04", "S -3.27 0.01 1.46", "S -3.55 -0.08 -1.69", "Ta -1.63 -4.82 0.01", "Ta -3.32 -1.94 -0.05", "S -1.71 -2.87 1.61", "S -1.66 -2.92 -1.61"], "top_of_the_path": ["Bi 0.00 0.04 -0.91", "Ta -2.10 1.26 0.34", "S 0.01 -1.16 -3.09", "Ta -3.36 3.88 0.16", "S -1.67 3.01 1.88", "S -1.65 2.93 -1.37", "Ta 0.00 -2.69 -1.20", "S 1.45 -2.74 1.04", "S 2.18 -3.19 -1.92", "Ta 2.11 1.25 0.35", "S 3.39 -0.13 1.74", "S 3.37 0.11 -1.50", "Ta -0.01 3.91 0.22", "S 1.67 3.01 1.88", "S 1.64 2.93 -1.37", "Ta 3.42 -1.91 -0.14", "Ta 5.01 1.07 0.12", "Ta 3.36 3.87 0.16", "Ta -5.02 1.08 0.12", "S -3.40 -0.13 1.73", "S -3.37 0.12 -1.50", "Ta -1.80 -4.90 -0.01", "Ta -3.42 -1.90 -0.14", "S -1.46 -2.74 1.04", "S -2.18 -3.19 -1.92"]}, "run_times": ["relaxation with rev-vdW-DF2 in our DFT code (3 atoms): 9 s on 8 vCPUs (AMD EPYC).", "starting structures, relaxed by the learned potential PET-MAD-S 1.6 (47 atoms): 53 s on 4 vCPUs (AMD EPYC).", "rev-vdW-DF2 relaxations in our DFT code, with searches for lower electronic states, 21 runs (47 to 48 atoms): 70 to 199 s each on 16 vCPUs (AMD EPYC, Intel Xeon).", "a search for resting places and paths, by the learned potential PET-MAD-S 1.6 (48 atoms): 906 s on 8 vCPUs (AMD EPYC).", "rev-vdW-DF2 climbing elastic band in our DFT code, with a search for lower electronic states at its top, 3 runs (48 atoms): 546 to 784 s each on 16 vCPUs (AMD EPYC).", "single points in our DFT code, with searches for lower electronic states, by rev-vdW-DF2, r²SCAN+rVV10, RPBE, 5 runs (1 to 48 atoms): 38 to 1,058 s each on 16 vCPUs (AMD EPYC).", "single points in our DFT code, with searches for lower electronic states, by rev-vdW-DF2 (47 atoms): 146 s on 16 vCPUs (Intel Xeon).", "rev-vdW-DF2 relaxation of the solid metal in our DFT code (2 atoms): 13 s on 8 vCPUs (Intel Xeon)."]}